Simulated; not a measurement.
{"property": "migration barrier, by several methods", "host": "WS2", "host_structure": "bulk 2H", "defect": "interstitial N", "charge": -1, "unpaired_electrons": 0, "definition": "The highest point of the lowest path that was found on which the guest can travel without end in at least one direction, counted from the defect's lowest form (a form is a relaxed local minimum), at a fixed charge and spin. As for diffusion in equilibrium, the path needn't pass through that form, though a guest that starts there has to get out of it first. The guest may take a host atom's site while that atom stays beside it (within 3.3 Å for the lowest form, unless the path has a lower one, and about 4.7 Å on the way, or 0.3 Å more in the larger cell). It leaves out the energy to form the defect, and any trapping at others. That path is r²SCAN's, for travel within the (0 0 1) plane. A rough first look in r²SCAN tried the charges +3, +1, 0 and −1, and set aside +3, for which it had no lowest form that held its carriers. This one was taken as the lowest of the rest over part of the gap. It needn't be the stable one at a given Fermi level.", "in_every_method": "The structures are r²SCAN's, in fixed supercells on the host's measured lattice (Schutte et al., 1987, doi:10.1016/0022-4596(87)90057-0), and the other methods' values are at those. A method shares the doubts of those that it builds on. There is no zero-point, thermal or spin–orbit term, and the two functionals have no added dispersion term. The values are for supercells with no spin polarisation, and a state with opposite moments on two parts of the defect can be lower. A charged cell has a uniform background, and no correction, which would nearly cancel in a barrier.", "check_against_measurements": "Only the two functionals were set against measurements of anything like this defect. The search can miss a lower form or path, which no later method would mend, and a measured barrier can include trapping or be along a harder direction.", "methods": [{"method": "r²SCAN", "program": "dft", "how": "Plane-wave PAW DFT, on the host's measured lattice (Schutte et al., 1987, doi:10.1016/0022-4596(87)90057-0), with the supercell fixed and all atoms free, but for one far atom in each layer, whose two coordinates along the layer were fixed to keep the layers in register. Forms were relaxed from many starts and joined by climbing-image elastic bands, in r²SCAN at 420 eV, in 72 sites with one mean-value k-point. The search then went on from its low forms and hops in 192 sites with one mean-value k-point. In all it took 184 relaxations and 146 bands in r²SCAN. r²SCAN's barrier is from single points on the deciding structures, at 520 eV with 2×2×2 k-points. Those runs were made earlier, and aren't among the times below.", "known_error": "It missed 10 loosely measured barriers of interstitials, most in nitrides, by 0.43 eV on average (at worst 1.15 too low).", "barrier_eV": 2.62}, {"method": "HSE06", "program": "dft", "how": "r²SCAN's value, plus the change from r²SCAN to HSE06 in self-consistent single points, in 72 sites at 520 eV with one mean-value k-point.", "known_error": "With its own structures it did about as well as r²SCAN on those.", "barrier_eV": 2.77}, {"method": "RPA+ on r²SCAN's orbitals", "program": "dft", "how": "r²SCAN's value, plus the change from r²SCAN to exact exchange with random-phase correlation and a local short-range correction, evaluated once on r²SCAN's orbitals. That is for the whole cell of 72 sites at 500 eV, without the cores' correlation, at the one k-point (½, ½, 0).", "known_error": "It wasn't checked on this sort of defect, and was no nearer than r²SCAN to other guests' measured barriers. Another k-point moved its change by up to 0.24 eV in a test with a small gap, and by 0.03 or less in four others.", "barrier_eV": 2.92, "each_run_with_its_scf": ["27.6 minutes on 32 vCPUs, with 22 GiB", "29.8 minutes on 32 vCPUs, with 22 GiB"]}, {"method": "RPA+ on HSE06's orbitals", "program": "dft", "how": "HSE06's value, plus the change from HSE06 to exact exchange with random-phase correlation and a local short-range correction, evaluated once on HSE06's orbitals. That is for the whole cell of 72 sites at 500 eV, without the cores' correlation, at the one k-point (½, ½, 0).", "known_error": "It wasn't checked on this sort of defect, and was no nearer than r²SCAN to other guests' measured barriers. Other k-points moved its change by up to 0.05 eV in five hops in Si and Ge.", "doubts": ["Some of these results are doubtful; see the notes after them."], "barrier_eV": 2.91, "each_run_with_its_scf": ["32.5 minutes on 32 vCPUs, with 31 GiB", "33.2 minutes on 32 vCPUs, with 31 GiB"], "notes_on_the_results": {"doubts": ["The program warned of gap_may_close, as given below."]}}, {"method": "CCSD(T) embedded in RPA+", "program": "dft", "how": "The value in RPA+ on HSE06's orbitals, plus the change when coupled cluster with singles, doubles and perturbative triples replaces it for 60 electrons on and around 1 N, 3 S and 3 W, in the same cell and at the same k-point. It keeps about 8 to 11 virtual natural orbitals for each occupied one, with an MP2 correction for more. The rest of the crystal stays in RPA+.", "known_error": "It wasn't checked on this sort of defect, and was no nearer than r²SCAN to other guests' measured barriers. A larger region or more virtual orbitals moved it by up to 0.03 eV in five simple closed-shell hops.", "doubts": ["Some of these results are doubtful; see the notes after them."], "barrier_eV": 2.9, "each_run_with_its_scf_and_rpa": ["72.1 minutes on 32 vCPUs, with 42 GiB", "69.6 minutes on 32 vCPUs, with 42 GiB"], "notes_on_the_results": {"doubts": ["The region's orbitals weren't clearly set apart from the rest in both structures, so the two regions may not be alike.", "The program warned of embedding_orbital_count_uncertain and gap_may_close, as given below."]}}], "warnings_in_those_runs": {"gap_may_close": "In an SCF for embedding: The band gap may be spurious or overestimated because this calculation uses exact exchange with too few k-points.", "correlation_precision": "With these settings, the correlated method runs partly below double precision.", "embedding_orbital_count_uncertain": "The ccsd_t region doesn't have a well-defined number of occupied orbitals, so its energy can jump between runs."}, "structures": {"about": "r²SCAN's places in the smaller cell, in Å, of the atoms near the change, at the minimum and then at the saddle, where like atoms are paired by nearness. The saddle needn't lie beside the minimum, so the arrows needn't show a single hop, and an atom's periodic image may be nearer to the guest than the place that is shown. A star marks CCSD(T)'s region.", "unit_cell_ang": [[3.153, 0.0, 0.0], [-1.577, 2.731, 0.0], [0.0, 0.0, 12.323]], "supercell_ang": [[0.0, 10.922, 0.0], [-9.459, 5.461, 0.0], [0.0, 0.0, 12.323]], "atoms": ["N* 0.00 0.00 0.00 → -0.79 0.45 -2.19", "S* 0.00 0.00 -1.67 → -0.12 0.07 -0.66", "S* -1.60 0.93 -3.77 → -1.45 0.84 -3.72", "W* -1.55 0.89 1.08 → -1.61 0.93 0.98", "W* 1.55 0.89 1.08 → 1.54 0.92 0.91", "W* 0.00 -1.78 1.08 → -0.02 -1.78 0.91", "S* 0.00 0.00 2.70 → -0.01 0.01 2.51", "S 0.01 -1.85 -3.77 → 0.04 -1.82 -3.77", "S 1.61 0.93 -3.77 → 1.60 0.88 -3.77", "S -3.08 0.02 -0.57 → -3.17 0.04 -0.61", "S -1.55 2.66 -0.56 → -1.61 2.73 -0.62", "S -1.53 -2.67 -0.56 → -1.60 -2.70 -0.66", "S 1.53 -2.67 -0.56 → 1.55 -2.70 -0.66", "S 3.08 0.02 -0.57 → 3.13 0.01 -0.66", "S 1.55 2.66 -0.56 → 1.55 2.74 -0.66"]}, "run_times": ["r²SCAN single point, in the DFT code, 2 runs (73 atoms): 8 to 9 s each on 16 vCPUs (AMD EPYC).", "HSE06 single point, in the DFT code, 2 runs (73 atoms): 51 to 55 s each on 16 vCPUs (AMD EPYC).", "RPA+ single point on r²SCAN's orbitals, in the DFT code, 2 runs (73 atoms): 1,659 to 1,787 s each on 32 vCPUs (AMD EPYC).", "RPA+ single point on HSE06's orbitals, in the DFT code, 2 runs (73 atoms): 1,951 to 1,991 s each on 32 vCPUs (AMD EPYC).", "CCSD(T) within RPA+ single point on HSE06's orbitals, in the DFT code, 2 runs (73 atoms): 4,177 to 4,329 s each on 32 vCPUs (AMD EPYC)."]}